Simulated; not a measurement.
{"formula": "Sr3LaPt2", "space_group": "C2/m", "property": "orbital make-up of the electronic states", "method": {"name": "r²SCAN, with Löwdin's projections of the states", "program": "our DFT code", "known_error": "In our tests on 61 crystals, our DFT code and VASP agreed within 0.05 eV on a centre and 1 point on a share nine times in ten, but another choice of orbitals often changes a share by 10 to 60% of itself, and typically moves a centre by 0.1 eV, or by 0.3 for an early metal's d and 0.7 for a metal's p."}, "notes": ["Our DFT code projects the states on free atoms' orbitals, made orthogonal by Löwdin's method, and our own script averages over energy, so counts and shares are approximate.", "A shell's centre is the mean energy of the middle 80% of its filled states, over all its element's atoms, and its marks are the means around their 10% and 90% points. Its count includes its share of the bonds, so a formally empty shell has one too.", "Energies are from the Fermi level, and states are counted down to −12 eV, or −17 for La 5d. A shell may have gaps between its marks, so its centre is a mean and needn't be a level. Weight in a distant band can pull a mark far out, and the centre too.", "Densities of states are of both spins, and are converged to about 5%, except beside narrow peaks and in dips. Those at the Fermi level are averaged over about 0.1 eV, so beside a steep edge they take in its tail.", "The rest of the states lies in shells that aren't named, such as most elements' outer s, or in no orbital, as between the atoms. Most metals' empty p shells aren't projected on, so their neighbours' counts and shares take in part of that weight.", "The empty d shell of Sr is projected on for the shares, and not for the counts.", "The d shells of Sr and La are wide enough to take in part of the neighbours' states, so their weight in the filled states and at the Fermi level can be too high.", "The f shell of La is empty in the free atom, so its count is mixed in from other states, and its weight in the filled states and at the Fermi level depends much on the projection.", "These states are calculated without spin–orbit coupling, which would split Pt 5d."], "values": {"filled_shells": {"La 5d": {"electrons_per_atom": 2.3, "centre_eV": -2.4, "lower_mark_eV": -3.9, "upper_mark_eV": -0.3}, "La 4f": {"electrons_per_atom": 0.2, "centre_eV": -3.02, "lower_mark_eV": -3.7, "upper_mark_eV": -0.6}, "Pt 5d": {"electrons_per_atom": 9.3, "centre_eV": -3.24, "lower_mark_eV": -3.6, "upper_mark_eV": -3.0}}, "states_at_the_fermi_level_per_eV_per_atom": 0.56, "mean_states_per_eV_per_atom_in_ranges_from_the_fermi_level": {"−1.5 to 0 eV": 0.5, "−0.3 to 0 eV": 0.55, "0 to 0.3 eV": 0.59, "0 to 1.5 eV": 1.02}, "shares_at_the_fermi_level_percent": {"Sr 4d": 39, "La 5d": 24, "Pt 5d": 4, "La 4f": 1, "the rest": 32}, "states_at_the_fermi_level_per_eV_per_atom_of_its_element": {"Sr 4d": 0.44, "La 5d": 0.79, "La 4f": 0.049, "Pt 5d": 0.069}}, "structure": {"cell": {"a": 17.546, "b": 4.633, "c": 11.992, "beta": 117.07}, "sites": [["Sr", "4i", 0.0541, 0, 0.2393], ["Sr", "4i", 0.2214, 0, 0.6047], ["Sr", "4i", 0.3365, 0, 0.9844], ["La", "4i", 0.4231, 0, 0.3386], ["Pt", "4i", 0.139, 0, 0.8209], ["Pt", "4i", 0.3892, 0, 0.5626]], "relaxed_in": "r²SCAN", "starting_structure": "a calculated one from the Alexandria database"}, "ground_state": {"method": "r²SCAN", "program": "our DFT code", "energy_above_hull_meV_per_atom": 29, "magnetic_order": "none"}, "notes_on_the_results": {"notes": ["Within 1.5 eV of the Fermi level the density of states, per eV and atom and averaged over about 0.1 eV, is highest (1.30) at +1.20 eV. Within 1.5 eV of the Fermi level it is lowest (0.20) at the lower end of that range."]}, "run_times": {"this_property": ["Our DFT code, r²SCAN single point with density of states, 2 runs (12 atoms, 8×8×8 k-mesh, 15×15×15 k-mesh for the density of states): 4.2 to 4.7 min each on 16 vCPUs (AMD EPYC).", "Of these, the runs added for the analysis of the shells (methods run: r²SCAN) used 76 vCPU-minutes.", "Of these, the runs added for the analysis of the Fermi level (methods run: r²SCAN) used 67 vCPU-minutes.", "A calculation may also rest on runs that weren't added for it."]}}